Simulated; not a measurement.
{"material": "Mo(110) on Ta₃N₅(011) (pseudobrookite structure)", "family": "metal films on covalent crystals", "design": {"metal": "Mo(110)", "substrate": "Ta3N5(011)"}, "interface": "Mo(110) on Ta₃N₅(011) (pseudobrookite structure)", "metal_structure": "bcc", "model": "A clean film on a clean face, at 0 K. It is strained to a common cell with at least six of its atoms to a layer, and never to a smaller one or a multiple of that, even where the two lattices match, so it usually meets the face at many different sites. The work of adhesion is the work to part them, or twice the metal's surface energy if that is less. The contact angle follows from it by the Young–Dupré equation.", "method": "r²SCAN+rVV10 with PAW at 450 eV, in the DFT code. The learned potential PET-MAD searched for the face's reconstruction and the film's placing, and DFT relaxed the lowest that it found, with the ceramic's lower half held and the film's outer layers rigid. There is no dipole correction. Each material's crystal and surface energy, and an insulator's band edges, were calculated once beforehand, and aren't among this design's timed runs.", "check_against_measurements": {"summary": "This method failed its check. The work of adhesion was compared with published wetting, mostly read at second hand. Nearly all is of liquid drops, whose works were divided by 0.78, the median ratio of the liquids' measured tensions to the calculated surface energies. On 27 pairs, changes were 0.65 J/m² off, where 0.45 was allowed and predicting none gives 0.61, and the values were 0.7 J/m² too high on average, perhaps because the measured faces were oxidised. Changes of metal on one crystal were 0.44 off, against 0.70, and changes of crystal 0.92, against 0.36. The angle was not scored, and the height and the barrier are unchecked. Only six of the listed crystals were compared, and no film of Sb, Bi or a compound.", "properties": {}}, "known_limit": "The work to part is the strained film's, while the metal's surface energy is the unstrained one. The contact angle, the cap on the work of adhesion and any interface energy therefore mix the two, and may be biased where the strain changes the film's area by over 5%, as it does in this cell. The size of that bias wasn't calculated.", "warnings": ["A barrier below about 1 eV may be no barrier at all, since r²SCAN's Fermi level stops near its own conduction edge, which lies up to 0.8 eV below HSE06's."], "work_of_adhesion_J_per_m2": 2.58, "work_to_part_J_per_m2": 2.58, "work_to_part_before_sides_relax_J_per_m2": 4.42, "work_to_part_by_PET_MAD_J_per_m2": 2.03, "given_back_as_sides_relax_J_per_m2": {"film": 0.66, "ceramic": 1.19}, "contact_angle_degrees": 104, "metal_surface_energy_J_per_m2": 3.37, "ceramic_surface_energy_mean_of_both_faces_J_per_m2": 1.81, "first_layer_above_highest_ceramic_atom_angstrom": 1.14, "first_layer_to_nearest_ceramic_atom": {"Mo–N": {"least_angstrom": 2.06, "mean_angstrom": 2.31, "film_atoms": 15, "film_atoms_near_the_least": 12, "near_means_within_angstrom": 0.35}, "Mo–Ta": {"least_angstrom": 2.51, "mean_angstrom": 3.0, "film_atoms": 15, "film_atoms_near_the_least": 7, "near_means_within_angstrom": 0.35}}, "in_the_top_angstrom_of_a_cell_of_the_bare_face": "2 N and 1 Ta", "area_angstrom2": 112.2, "film_principal_strains": [0.0655, 0.0049], "angle_as_laid_between_film_shortest_in_plane_bond_and_face_shortest_repeat_degrees": 20.6, "k_mesh": [3, 2, 1], "electron_barrier_with_HSE06_edges_eV": 0.31, "ceramic_HSE06_gap_on_its_mesh_eV": 2.29, "barrier_range_over_the_middle_atoms_eV": 0.85, "barrier_definition": "The bulk's HSE06 conduction edge, lined up on the electrostatic potential at the slab's middle atoms, less the slab's r²SCAN+rVV10 Fermi level. The range is the span of those atoms' line-ups. That span is between single sites of a thin, relaxed slab, and isn't the mean's error. In 173 test designs the innermost atoms alone moved the mean by at most about 0.25 eV.", "bulk_HSE06_and_r2SCAN_edges_seconds_on_16_CPUs": 50, "crystals": ["Ta₃N₅ is indexed in Cmcm, with a = 3.869 Å, b = 10.242 Å, c = 10.269 Å, as DFT relaxed it. It started from the Crystallography Open Database's entry 1005006, which PET-MAD relaxed first."], "structure_relaxed_by_PET_MAD": {"cell_angstrom": [[7.737, 0.0, 0.0], [0.0, 14.504, 0.0], [0.0, 0.0, 29.989]], "elements": ["N", "N", "Ta", "Ta", "N", "N", "N", "N", "Ta", "Ta", "N", "N", "Ta", "Ta", "N", "N", "N", "N", "Ta", "Ta", "N", "N", "Ta", "Ta", "N", "N", "N", "N", "Ta", "Ta", "N", "N", "N", "N", "Ta", "Ta", "N", "N", "N", "N", "Ta", "Ta", "N", "N", "Ta", "Ta", "N", "N", "N", "N", "Ta", "Ta", "N", "N", "Ta", "Ta", "N", "N", "N", "N", "Ta", "Ta", "N", "N", "N", "N", "Ta", "Ta", "N", "N", "N", "N", "Ta", "Ta", "N", "N", "Ta", "Ta", "N", "N", "N", "N", "Ta", "Ta", "N", "N", "Ta", "Ta", "N", "N", "N", "N", "Ta", "Ta", "N", "N", "Mo", "Mo", "Mo", "Mo", "Mo", "Mo", "Mo", "Mo", "Mo", "Mo", "Mo", "Mo", "Mo", "Mo", "Mo", "Mo", "Mo", "Mo", "Mo", "Mo", "Mo", "Mo", "Mo", "Mo", "Mo", "Mo", "Mo", "Mo", "Mo", "Mo", "Mo", "Mo", "Mo", "Mo", "Mo", "Mo", "Mo", "Mo", "Mo", "Mo", "Mo", "Mo", "Mo", "Mo", "Mo", "Mo", "Mo", "Mo", "Mo", "Mo", "Mo", "Mo", "Mo", "Mo", "Mo", "Mo", "Mo", "Mo", "Mo", "Mo"], "positions_angstrom": [[3.867, 0.486, 5.5], [7.736, 0.486, 5.5], [1.933, 0.305, 6.056], [5.802, 0.305, 6.056], [7.736, 6.814, 6.424], [3.868, 6.814, 6.424], [1.934, 9.302, 6.699], [5.802, 9.302, 6.699], [7.737, 8.591, 7.091], [3.868, 8.591, 7.091], [1.933, 13.097, 6.981], [5.802, 13.097, 6.981], [1.934, 11.202, 7.47], [5.802, 11.202, 7.47], [7.736, 3.656, 7.608], [3.868, 3.656, 7.608], [7.737, 10.793, 7.864], [3.868, 10.793, 7.864], [1.933, 3.276, 8.118], [5.802, 3.276, 8.118], [1.933, 1.162, 7.839], [5.802, 1.162, 7.839], [7.736, 5.824, 8.02], [3.868, 5.824, 8.02], [1.934, 5.338, 8.497], [5.802, 5.338, 8.497], [7.737, 7.782, 8.84], [3.868, 7.782, 8.84], [1.934, 14.047, 8.973], [5.802, 14.047, 8.973], [1.934, 11.832, 9.39], [5.802, 11.832, 9.39], [7.737, 13.71, 9.492], [3.868, 13.71, 9.492], [7.737, 11.438, 9.862], [3.868, 11.438, 9.862], [1.933, 3.105, 10.029], [5.802, 3.105, 10.029], [7.737, 5.566, 10.435], [3.868, 5.566, 10.435], [1.934, 5.056, 10.703], [5.803, 5.056, 10.703], [0.0, 9.701, 10.712], [3.869, 9.701, 10.712], [0.0, 7.664, 10.85], [3.869, 7.664, 10.85], [1.934, 0.124, 11.139], [5.803, 0.124, 11.139], [1.934, 7.185, 11.331], [5.803, 7.185, 11.331], [0.012, 14.158, 11.632], [3.863, 14.157, 11.621], [-0.042, 12.152, 11.795], [3.886, 12.138, 11.811], [1.937, 2.235, 11.814], [5.796, 2.199, 11.798], [7.735, 1.732, 12.138], [3.863, 1.713, 12.156], [1.96, 4.124, 12.457], [5.833, 4.122, 12.446], [7.742, 10.401, 12.65], [3.868, 10.387, 12.656], [7.719, 8.203, 12.909], [3.862, 8.175, 12.97], [1.938, 10.099, 13.172], [5.804, 10.05, 13.196], [1.915, 7.888, 13.366], [5.812, 7.874, 13.37], [7.854, 14.07, 13.708], [3.874, 14.055, 13.722], [1.946, 1.941, 14.075], [5.787, 1.942, 14.012], [7.724, 1.524, 14.43], [3.872, 1.482, 14.479], [1.77, 6.075, 14.182], [5.781, 6.077, 14.234], [1.953, 4.021, 14.47], [5.809, 4.032, 14.397], [7.753, 11.248, 14.63], [3.878, 11.078, 14.779], [7.724, 3.602, 15.023], [3.887, 3.624, 14.941], [1.876, 10.654, 15.279], [5.863, 10.612, 15.266], [1.644, 8.621, 15.376], [5.871, 8.627, 15.549], [7.781, 13.185, 15.428], [3.948, 13.061, 15.374], [1.995, 12.696, 16.094], [5.863, 12.717, 15.996], [7.437, 0.677, 16.188], [3.914, 0.561, 16.304], [1.612, 6.773, 16.01], [5.442, 6.762, 16.046], [7.602, 5.888, 16.784], [3.548, 6.5, 16.453], [11.129, 16.456, 17.8], [8.53, 15.591, 17.915], [13.787, 14.343, 17.626], [11.094, 19.407, 17.833], [8.523, 18.578, 17.647], [13.653, 17.451, 18.035], [11.198, 22.326, 18.094], [8.464, 21.44, 18.387], [13.843, 20.156, 18.212], [11.192, 25.102, 18.002], [8.649, 24.144, 17.914], [13.731, 23.446, 17.776], [10.972, 13.652, 17.904], [8.673, 26.928, 17.998], [13.674, 26.178, 17.908], [12.381, 15.478, 19.976], [9.795, 14.576, 20.05], [7.234, 13.602, 19.99], [12.397, 18.329, 20.042], [9.836, 17.438, 20.015], [7.249, 16.461, 19.963], [12.398, 21.326, 20.12], [9.908, 20.257, 20.111], [7.319, 19.289, 20.163], [12.417, 24.27, 20.075], [9.843, 23.303, 20.129], [7.152, 22.378, 20.17], [12.388, 27.174, 20.022], [9.845, 26.146, 20.079], [7.251, 25.183, 20.065], [11.121, 16.473, 22.266], [8.542, 15.506, 22.266], [13.7, 14.539, 22.266], [11.121, 19.374, 22.266], [8.542, 18.407, 22.266], [13.7, 17.44, 22.266], [11.121, 22.274, 22.266], [8.542, 21.307, 22.266], [13.7, 20.34, 22.266], [11.121, 25.175, 22.266], [8.542, 24.208, 22.266], [13.7, 23.241, 22.266], [11.121, 13.572, 22.266], [8.542, 27.109, 22.266], [13.7, 26.142, 22.266], [12.411, 15.506, 24.489], [9.832, 14.539, 24.489], [7.252, 13.572, 24.489], [12.411, 18.406, 24.489], [9.832, 17.44, 24.489], [7.252, 16.473, 24.489], [12.411, 21.307, 24.489], [9.832, 20.34, 24.489], [7.252, 19.374, 24.489], [12.411, 24.208, 24.489], [9.832, 23.241, 24.489], [7.252, 22.274, 24.489], [12.411, 27.109, 24.489], [9.832, 26.142, 24.489], [7.252, 25.175, 24.489]]}, "structure_relaxed_by_DFT": {"cell_angstrom": [[7.737, 0.0, 0.0], [0.0, 14.504, 0.0], [0.0, 0.0, 29.989]], "elements": ["N", "N", "Ta", "Ta", "N", "N", "N", "N", "Ta", "Ta", "N", "N", "Ta", "Ta", "N", "N", "N", "N", "Ta", "Ta", "N", "N", "Ta", "Ta", "N", "N", "N", "N", "Ta", "Ta", "N", "N", "N", "N", "Ta", "Ta", "N", "N", "N", "N", "Ta", "Ta", "N", "N", "Ta", "Ta", "N", "N", "N", "N", "Ta", "Ta", "N", "N", "Ta", "Ta", "N", "N", "N", "N", "Ta", "Ta", "N", "N", "N", "N", "Ta", "Ta", "N", "N", "N", "N", "Ta", "Ta", "N", "N", "Ta", "Ta", "N", "N", "N", "N", "Ta", "Ta", "N", "N", "Ta", "Ta", "N", "N", "N", "N", "Ta", "Ta", "N", "N", "Mo", "Mo", "Mo", "Mo", "Mo", "Mo", "Mo", "Mo", "Mo", "Mo", "Mo", "Mo", "Mo", "Mo", "Mo", "Mo", "Mo", "Mo", "Mo", "Mo", "Mo", "Mo", "Mo", "Mo", "Mo", "Mo", "Mo", "Mo", "Mo", "Mo", "Mo", "Mo", "Mo", "Mo", "Mo", "Mo", "Mo", "Mo", "Mo", "Mo", "Mo", "Mo", "Mo", "Mo", "Mo", "Mo", "Mo", "Mo", "Mo", "Mo", "Mo", "Mo", "Mo", "Mo", "Mo", "Mo", "Mo", "Mo", "Mo", "Mo"], "positions_angstrom": [[3.867, 0.486, 5.5], [7.736, 0.486, 5.5], [1.933, 0.305, 6.056], [5.802, 0.305, 6.056], [7.736, 6.814, 6.424], [3.868, 6.814, 6.424], [1.934, 9.302, 6.699], [5.802, 9.302, 6.699], [7.737, 8.591, 7.091], [3.868, 8.591, 7.091], [1.933, 13.097, 6.981], [5.802, 13.097, 6.981], [1.934, 11.202, 7.47], [5.802, 11.202, 7.47], [7.736, 3.656, 7.608], [3.868, 3.656, 7.608], [7.737, 10.793, 7.864], [3.868, 10.793, 7.864], [1.933, 3.276, 8.118], [5.802, 3.276, 8.118], [1.933, 1.162, 7.839], [5.802, 1.162, 7.839], [7.736, 5.824, 8.02], [3.868, 5.824, 8.02], [1.934, 5.338, 8.497], [5.802, 5.338, 8.497], [7.737, 7.782, 8.84], [3.868, 7.782, 8.84], [1.934, 14.047, 8.973], [5.802, 14.047, 8.973], [1.934, 11.832, 9.39], [5.802, 11.832, 9.39], [7.737, 13.71, 9.492], [3.868, 13.71, 9.492], [7.737, 11.438, 9.862], [3.868, 11.438, 9.862], [1.933, 3.105, 10.029], [5.802, 3.105, 10.029], [7.737, 5.566, 10.435], [3.868, 5.566, 10.435], [1.934, 5.056, 10.703], [5.803, 5.056, 10.703], [0.0, 9.701, 10.712], [3.869, 9.701, 10.712], [0.0, 7.664, 10.85], [3.869, 7.664, 10.85], [1.934, 0.124, 11.139], [5.803, 0.124, 11.139], [1.934, 7.185, 11.331], [5.803, 7.185, 11.331], [0.017, 14.147, 11.65], [3.871, 14.143, 11.637], [-0.025, 12.15, 11.77], [3.862, 12.132, 11.791], [1.938, 2.236, 11.816], [5.802, 2.213, 11.804], [7.738, 1.734, 12.142], [3.867, 1.71, 12.158], [1.941, 4.13, 12.44], [5.822, 4.128, 12.437], [7.736, 10.398, 12.636], [3.869, 10.374, 12.648], [7.72, 8.204, 12.903], [3.869, 8.175, 12.969], [1.936, 10.075, 13.152], [5.805, 10.072, 13.161], [1.904, 7.878, 13.37], [5.815, 7.852, 13.42], [7.895, 14.064, 13.7], [3.915, 14.044, 13.709], [1.954, 1.933, 14.035], [5.792, 1.934, 13.997], [7.727, 1.499, 14.42], [3.871, 1.457, 14.445], [1.791, 6.067, 14.14], [5.803, 6.045, 14.181], [1.958, 4.035, 14.462], [5.819, 4.039, 14.416], [7.741, 11.227, 14.587], [3.874, 11.039, 14.749], [7.746, 3.574, 15.065], [3.885, 3.606, 14.943], [1.871, 10.65, 15.232], [5.88, 10.558, 15.227], [1.544, 8.648, 15.428], [5.914, 8.582, 15.496], [7.774, 13.183, 15.43], [3.96, 13.022, 15.353], [1.972, 12.665, 16.022], [5.859, 12.622, 15.967], [7.341, 0.65, 16.142], [3.872, 0.5, 16.283], [1.525, 6.764, 15.982], [5.333, 6.708, 16.024], [7.588, 5.841, 16.722], [3.451, 6.456, 16.388], [11.076, 16.39, 17.735], [8.461, 15.516, 17.879], [13.776, 14.227, 17.567], [11.037, 19.305, 17.704], [8.5, 18.535, 17.495], [13.605, 17.342, 17.979], [11.201, 22.247, 18.056], [8.47, 21.291, 18.4], [13.827, 20.037, 18.104], [11.13, 25.025, 17.982], [8.715, 24.011, 17.691], [13.707, 23.347, 17.664], [10.92, 13.574, 17.855], [8.63, 26.859, 17.973], [13.589, 26.087, 17.891], [12.333, 15.391, 19.944], [9.777, 14.486, 20.0], [7.198, 13.502, 19.965], [12.366, 18.226, 19.974], [9.792, 17.342, 19.949], [7.205, 16.362, 19.935], [12.371, 21.214, 20.048], [9.895, 20.104, 20.042], [7.274, 19.19, 20.115], [12.4, 24.186, 20.046], [9.789, 23.197, 20.067], [7.106, 22.293, 20.104], [12.369, 27.094, 19.985], [9.808, 26.048, 20.034], [7.222, 25.089, 20.006], [11.085, 16.383, 22.181], [8.506, 15.416, 22.181], [13.664, 14.449, 22.181], [11.085, 19.283, 22.181], [8.506, 18.316, 22.181], [13.664, 17.35, 22.181], [11.085, 22.184, 22.181], [8.506, 21.217, 22.181], [13.664, 20.25, 22.181], [11.085, 25.085, 22.181], [8.506, 24.118, 22.181], [13.664, 23.151, 22.181], [11.085, 13.482, 22.181], [8.506, 27.019, 22.181], [13.664, 26.052, 22.181], [12.374, 15.416, 24.404], [9.795, 14.449, 24.404], [7.216, 13.482, 24.404], [12.374, 18.316, 24.404], [9.795, 17.349, 24.404], [7.216, 16.382, 24.404], [12.374, 21.217, 24.404], [9.795, 20.25, 24.404], [7.216, 19.283, 24.404], [12.374, 24.118, 24.404], [9.795, 23.151, 24.404], [7.216, 22.184, 24.404], [12.374, 27.019, 24.404], [9.795, 26.052, 24.404], [7.216, 25.085, 24.404]]}, "run_times": ["search of a film's placings with PET-MAD (156 atoms): 215 s on 16 vCPUs (AMD EPYC).", "r²SCAN+rVV10 relaxation of a slab, 5 runs (60 to 156 atoms): 58 to 721 s each on 16 vCPUs (AMD EPYC, Intel Xeon).", "r²SCAN+rVV10 levels of a slab (156 atoms): 118 s on 16 vCPUs (Intel Xeon)."]}